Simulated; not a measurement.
{"formula": "NaCa2YBr8", "space_group": "P2/m", "property": "relaxed structure and formation energy", "method": {"name": "r²SCAN+rVV10", "program": "dft"}, "notes": ["A learned potential took the relaxation's first steps, and DFT finished it. No distortion of lower symmetry was looked for, except any that an order of spins or orbitals brings, so the crystal may be unstable against one.", "The hull is built from a list of measured and predicted phases of these elements, in the same method. Most of those were relaxed by a learned potential and then loosely by DFT, which in a few left the potential's cell as it was.", "In our tests the cohesive energies of 22 transition metals missed by 0.4 eV per atom on average, and a compound carries its elements' errors in proportion.", "A label such as Br1 counts that element's sites, in the structure's order.", "The formation energy is relative to bcc Na, fcc Ca, hcp Y (ferromagnetic in r²SCAN+rVV10, unlike the real metal; the moments lower that metal by about 40 meV per Y atom) and solid Br₂.", "Our list of phases has no other structure of this formula, so none was compared.", "The gap of a halide in r²SCAN+rVV10 is typically 25 to 35% too narrow, by our tests."], "structure": {"cell": {"a": 6.465, "b": 8.557, "c": 6.874, "beta": 90.21}, "sites": [["Na", "1a", 0, 0, 0], ["Ca", "2l", 0.5, 0.2421, 0.5], ["Y", "1b", 0, 0.5, 0], ["Br", "2m", 0.2566, 0, 0.3411], ["Br", "2n", 0.2509, 0.5, 0.3396], ["Br", "4o", 0.2427, 0.2637, 0.844]], "relaxed_in": "r²SCAN+rVV10", "before_relaxation": {"source": "a calculated one from the Alexandria database", "space_group": "P2/m", "cell": {"a": 6.714, "b": 8.773, "c": 6.933, "beta": 90.18}, "sites": [["Na", "1a", 0, 0, 0], ["Ca", "2l", 0.5, 0.2425, 0.5], ["Y", "1b", 0, 0.5, 0], ["Br", "2m", 0.2798, 0, 0.3279], ["Br", "2n", 0.2707, 0.5, 0.3221], ["Br", "4o", 0.2217, 0.2669, 0.8271]]}}, "values": {"formation_energy_eV_per_atom": -2.142, "energy_above_hull_meV_per_atom": 18, "cohesive_energy_eV_per_atom": 3.96, "band_gap_eV": 4.42, "gap_is_direct": false, "least_direct_gap_eV": 4.46, "density_g_per_cm3": 3.63, "volume_Å3_per_atom": 31.69, "magnetic_order": "none", "dimensions_of_bonding": 3, "is_polar": false, "nearest_neighbours_Å": {"Y–Br": 2.78, "Ca–Br": 2.82, "Na–Br": 2.87}, "neighbours": {"Na": "6 Br (2 at 2.87 and 4 at 2.95 Å) [NaBr₆ octahedron, angles 80 to 100°]", "Ca": "6 Br (2 at 2.82, 2 at 2.90 and 2 at 2.94 Å) [CaBr₆ octahedron, angles 83 to 96°]", "Y": "6 Br (4 at 2.78 and 2 at 2.84 Å) [YBr₆ octahedron, angles 87 to 93°]", "Br1": "2 Ca at 2.82 Å and 1 Na at 2.87 Å", "Br2": "1 Y at 2.84 Å and 2 Ca at 2.94 Å", "Br3": "1 Y at 2.78 Å, 1 Ca at 2.90 Å and 1 Na at 2.95 Å"}, "lowest_mixture_of_other_formulas": [{"formula": "CaBr2", "space_group": "R-3m", "share_of_atoms": 0.5, "formation_energy_eV_per_atom": -2.298, "structure_is_from": "Alexandria"}, {"formula": "YBr3", "space_group": "R-3", "share_of_atoms": 0.333, "formation_energy_eV_per_atom": -2.132, "structure_is_by_analogy": true}, {"formula": "NaBr", "space_group": "Fm-3m", "share_of_atoms": 0.167, "formation_energy_eV_per_atom": -1.8, "structure_is_from": "the Materials Project"}], "energy_above_that_mixture_meV_per_atom": 18}, "notes_on_the_results": {"notes": ["Through its 6 Br, Na shares edges with 2 Y, and corners with 8 Ca. Through its 6 Br, Ca shares edges with 2 Ca, and corners with 4 Na and 4 Y. Through its 6 Br, Y shares edges with 2 Na, and corners with 8 Ca.", "The CaBr₂ in the mixture lies 7 meV per atom below a measured form, which is in space group Pnnm (COD 4031227).", "No moments survive from a start with parallel spins.", "The band gap is indirect, from the zone-boundary point k = (0.5, 0, 0) to Γ. The least direct gap lies at Γ. Here k is in the reciprocal axes of the conventional cell."], "on_the_method": {"known_error": "On compounds with a large volume per atom in our tests, it missed measured formation enthalpies by 0.06 eV per atom and volumes by 1.7% on average. Its competing phases and elements may have used any of our builds. Put on one zero, their energies agreed within 0.13 meV per atom in nine of ten, but about one magnetic run in fifty ended in another state."}}, "run_times": {"relaxation_and_ground_state": ["The learned potential PET-MAD, first guess at the structure, which DFT may not use (12 atoms): 14 s on 4 vCPUs (Intel Xeon).", "r²SCAN+rVV10 single point (12 atoms, 24 k-points, spin-polarised): 15 s on 4 vCPUs (Intel Xeon).", "r²SCAN+rVV10 single point (12 atoms, 96 k-points): 5 s on 16 vCPUs (Intel Xeon).", "r²SCAN+rVV10 relaxation (12 atoms, 24 k-points, 6 steps): 10 s on 16 vCPUs (Intel Xeon).", "r²SCAN+rVV10 single point with band energies, 2 runs (12 atoms, 36 k-points): 10 s (bands at 74 k-points) and 11 s (bands at 45 k-points) on 16 vCPUs (Intel Xeon).", "Together these used 12 vCPU-minutes."]}}